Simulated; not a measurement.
{"formula": "C10H10Cl2N2Si", "space_group": "P-1", "property": "band gap", "method": {"name": "HSE06, without phonons or spin–orbit coupling, but for the values that name the coupling", "program": "dft", "known_error": ""}, "notes": ["Coordinates of k are in the reciprocal axes of the conventional cell."], "structure": {"cell": {"a": 7.209, "b": 7.451, "c": 11.407, "alpha": 77.79, "beta": 78.04, "gamma": 64.4}, "sites": [["N", "2i", 0.1365, 0.2532, 0.3419], ["N", "2i", 0.3073, 0.2916, 0.1293], ["H", "2i", 0.051, 0.2333, 0.9038], ["H", "2i", 0.1467, 0.7563, 0.8889], ["H", "2i", 0.1521, 0.0592, 0.5009], ["H", "2i", 0.1888, 0.7116, 0.4004], ["H", "2i", 0.228, 0.2826, 0.7233], ["H", "2i", 0.3813, 0.3747, 0.5156], ["H", "2i", 0.4131, 0.9128, 0.37], ["H", "2i", 0.4455, 0.4371, 0.8396], ["H", "2i", 0.4302, 0.0481, 0.8284], ["H", "2i", 0.4553, 0.8558, 0.9975], ["Si", "2i", 0.3891, 0.064, 0.2587], ["C", "2i", 0.0367, 0.4339, 0.279], ["C", "2i", 0.0588, 0.2044, 0.4547], ["C", "2i", 0.0804, 0.6313, 0.0723], ["C", "2i", 0.1294, 0.6659, 0.4916], ["C", "2i", 0.1412, 0.4595, 0.1566], ["C", "2i", 0.15, 0.4277, 0.6719], ["C", "2i", 0.1906, 0.6248, 0.9568], ["C", "2i", 0.2353, 0.4801, 0.5561], ["C", "2i", 0.3564, 0.4476, 0.9288], ["C", "2i", 0.4124, 0.2837, 0.0182], ["Cl", "2i", 0.1819, 0.9507, 0.1955], ["Cl", "2i", 0.4255, 0.8009, 0.6812]], "relaxed_in": "r²SCAN+rVV10", "starting_structure": "a measured one from the Crystallography Open Database"}, "values": {"band_gap_eV": 3.57, "gap_type": "indirect", "valence_top_at": "zone-boundary point k = (0, 0, 0.5)", "conduction_bottom_at": "zone-boundary point k = (0, 0.5, 0)", "least_direct_gap_eV": 3.61, "least_direct_gap_at": "zone-boundary point k = (0, 0.5, 0)", "band_gap_with_spin_orbit_eV": 3.57}, "ground_state": {"method": "r²SCAN+rVV10", "program": "dft", "energy_above_hull_meV_per_atom": 249, "band_gap_eV": 2.69, "magnetic_order": "none"}, "notes_on_the_results": {"notes": ["Spin–orbit coupling doesn't change the gap in r²SCAN on this structure, and so is taken not to change HSE06's."]}, "run_times": {"this_property": ["HSE06 single point with band energies (50 atoms, 18 k-points, bands at 7 k-points): 21 s on 32 vCPUs (Intel Xeon).", "r²SCAN single point, 2 runs (50 atoms): 6 s (18 k-points) and 18 s (75 k-points) on 16 vCPUs (AMD EPYC).", "r²SCAN single point with band energies, 2 runs (50 atoms, 18 k-points): 14 s (bands at 46 k-points) and 21 s (bands at 89 k-points) on 16 vCPUs (AMD EPYC).", "r²SCAN+SOC single point with band energies (50 atoms, 18 k-points, with a search for the band edges over many further k-points): 24 s on 16 vCPUs (Intel Xeon).", "Together these used 33 vCPU-minutes.", "Of these, the runs added for a study of the band edges with spin–orbit coupling (methods run: r²SCAN, r²SCAN+SOC) used 22 vCPU-minutes.", "A calculation may also rest on runs that weren't added for it."]}}